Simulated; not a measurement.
{"formula": "Cs2NaAlAs2", "space_group": "Ibam", "property": "refractive index and optical absorption", "method": {"name": "r²SCAN+rVV10 by independent particles, moved to HSE06's gap, without excitons, local fields, phonons or spin–orbit coupling", "program": "dft", "known_error": "In our tests on 54 crystals with direct gaps over 1.2 eV, it missed the refractive index measured below the gap by 3% on average, while Abbe numbers were about a quarter too high, and absorption near the edge was often only half the measured."}, "notes": ["The onsets share the error of HSE06's gap. In our tests on 150 semiconductors to which it gave 1 to 4 eV, HSE06 missed the measured gap by 0.3 eV on average, and was up to about 1 eV too narrow in ionic ones.", "Coordinates of k are in the reciprocal axes of the conventional cell.", "The remaining notes are on the crystal's structure and ground state.", "The gap in r²SCAN+rVV10 is typically 20 to 30% too narrow, by our tests."], "structure": {"cell": {"a": 6.856, "b": 16.257, "c": 6.558}, "sites": [["Cs", "8j", 0.2264, 0.176, 0], ["Na", "4a", 0, 0, 0.25], ["Al", "4b", 0.5, 0, 0.25], ["As", "8j", 0.2002, 0.4161, 0]], "relaxed_in": "r²SCAN+rVV10", "starting_structure": "a calculated one, made by putting other elements into a structure from the Materials Project or the Crystallography Open Database and relaxing it with the learned potential PET-OMat"}, "values": {"refractive_index_at_long_wavelengths": 2.55, "electronic_permittivity": 6.51, "refractive_index_at_589_nm": 2.9, "refractive_index_at_589_nm_by_polarisation": {"along a": 2.86, "along b": 2.8, "along c": 3.04}, "birefringence_at_long_wavelengths": 0.118, "birefringence_at_589_nm": 0.239, "abbe_number": null, "onset_of_direct_absorption_at_1_per_μm_eV": 2.39, "onset_above_band_gap_eV": 0.31, "onset_of_direct_absorption_at_10_per_μm_eV": 2.76, "direct_absorption_at_589_nm_per_μm": 0, "efficiency_of_an_ideal_solar_cell_0.5_μm_thick_by_direct_absorption_percent": 13.0}, "ground_state": {"method": "r²SCAN+rVV10", "program": "dft", "energy_above_hull_meV_per_atom": 0, "magnetic_order": "none"}, "notes_on_the_results": {"notes": ["Every transition is moved up by 0.33 eV, which makes the least direct gap 2.29 eV, as in HSE06. The band gap in HSE06 is 2.08 eV, and without phonons nothing is absorbed between the two.", "The transition across r²SCAN+rVV10's least direct gap, at a point near k = (0, 0.22, 0), is weak: its Kane energy 2|p|²/m is 0.16 eV, as a mean over polarisations (0.00 along a, 0.00 along b and 0.47 along c). The first transition at that point whose mean Kane energy is 1 eV or more lies 0.22 eV higher.", "Some polarisation reaches 1 per μm at 2.34 eV, and at 2.59 eV all of them do, a spread of 0.25 eV. By axis, it is first reached at 2.40 eV along a, 2.59 eV along b and 2.34 eV along c.", "Up to 9 eV, the mean ε₂, smoothed by 0.1 eV, has peaks of 11 at 4.0 eV and 12 at 4.6 eV.", "The mean index rises by 0.4068 from 656 to 486 nm, for an Abbe number of 4.7, which doesn't count, since the crystal absorbs at or near those wavelengths.", "Sunlight (AM1.5G) offers 12.9 mA/cm² above the band gap of 2.08 eV, of which a film 500 nm thick on a mirror, with no reflection at its front, absorbs 8.0 by direct transitions. With only the radiative loss of a perfect absorber with that gap, a film's efficiency would be 13.0%."]}, "run_times": {"this_property": ["HSE06 single point with band energies (12 atoms, 32 k-points, bands at 8 k-points): 21 s on 16 vCPUs (AMD EPYC).", "r²SCAN+rVV10 single point with independent-particle optics (12 atoms, 48 k-points, 125 bands, k·p interpolation between the k-points): 58 s on 4 vCPUs (AMD EPYC).", "r²SCAN+rVV10 single point with independent-particle optics (12 atoms, 48 k-points, 1 k-point for the optics, 24 empty bands): 29 s on 4 vCPUs (AMD EPYC).", "Together these used 11 vCPU-minutes."]}}